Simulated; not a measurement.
{"formula": "CaSc4Ir5", "space_group": "P4/mmm", "property": "optical response and colour of a metal", "method": {"name": "r²SCAN", "program": "dft", "known_error": "In our tests on 21 metals, its reflectance near 633 nm missed the measured one by 4 percentage points in the median, but by 19 to 28 in copper, TiN and AuAl₂, and in an earlier test by 38 in VN."}, "notes": ["The spectrum is that of independent particles, without local fields or spin–orbit coupling. The free electrons' damping isn't calculated, but taken as 0.1 eV. The transitions between bands are smeared by 0.1 eV, and their lifetimes, which would smooth peaks and dips, are left out.", "A reflectance is a flat surface's at normal incidence, and the colour is that of its mirror reflection in daylight. They and ε are means over polarisations. The film is free-standing and has that mean ε, and the sunlight is AM1.5G. The sphere is far smaller than the wavelength, and a value for a range is a mean over photon energy. The dip is the lowest clear local minimum from 390 to 750 nm, and its place is only rough.", "The lowest plasmon is taken as the first energy at which ε₁ rises through zero with an ε₂ under 2, or under 5 if that zero is sharp. The strongest peak of energy loss can lie far higher. Over 8 eV ε₁ often grazes zero, so the plasmon can be many eV wide, and another zero could have counted. Its energy hasn't been tested against measurement."], "values": {"unscreened_plasma_energy_of_free_electrons_eV": 5.18, "least_unscreened_plasma_energy_over_polarisations_eV": 4.92, "polarisation_of_plasmon_and_onset": "none, as they are those of the mean ε", "lowest_plasmon_eV": 12.07, "interband_onset_eV": null, "reflectance_percent": {"450 nm": 33, "550 nm": 56, "633 nm": 68, "650 nm": 70}, "permittivity_at_633_nm": {"ε1": -10, "ε2": 10}, "dip_in_reflectance": {"wavelength_nm": 420, "reflectance_percent": 25}, "interband_ε2": {"0.5 eV": 98, "0.75 eV": 80, "1 eV": 47, "1.25 eV": 29, "1.5 eV": 19, "2 eV": 9.3, "3 eV": 5.4, "5 eV": 16}, "plasmonic_quality_−ε1/ε2_at_633_nm": 1.0, "colour_CIELAB": {"L*": 79, "a*": 3, "b*": 25, "C*": 26}, "sunlight_absorbed_by_an_opaque_piece_percent": 35, "daylight_through_a_10_nm_film_percent": 44, "width_of_hyperbolic_range_eV": 0.0, "absorption_of_a_small_sphere_in_water_um2_per_um3": {"400 to 700 nm": 26, "700 to 1350 nm": 3.6}, "mean_interband_ε2_from_800_to_2500_nm": 52}, "structure": {"cell": {"a": 3.22, "c": 16.516}, "sites": [["Ca", "1a", 0, 0, 0], ["Sc", "2g", 0, 0, 0.2062], ["Sc", "2g", 0, 0, 0.4023], ["Ir", "1d", 0.5, 0.5, 0.5], ["Ir", "2h", 0.5, 0.5, 0.1179], ["Ir", "2h", 0.5, 0.5, 0.3074]], "relaxed_in": "r²SCAN", "starting_structure": "a calculated one from the Alexandria database"}, "ground_state": {"method": "r²SCAN", "program": "dft", "energy_above_hull_meV_per_atom": 44, "magnetic_order": "none"}, "notes_on_the_results": {"notes": ["The free electrons' plasma energy is 5.18 eV (5.3 across c and 4.9 along c). The mean ε₁ first rises through zero at 2.73 eV, but with an ε₂ of 6.2 that is too damped to count as a plasmon. The lowest zero that is sharp, or has little loss, is the plasmon at 12.07 eV.", "Up to 8 eV, the mean ε₂ of the transitions between bands has a local peak of 16 at 4.7 eV. It is already over 1 at 0.3 eV, the lowest energy that is looked at, so no onset is given. A clear window, in which it stays under 1 just above the plasmon, is looked for only where the plasmon lies under 5 eV.", "Between 0.5 and 5 eV, a small sphere of it in water absorbs with its most prominent peak at 2.40 eV, where its cross-section for each volume is 38 μm² per μm³ and ε is −2.2 + 5.8i for the polarisation that absorbs most. The sphere's plasmon needs ε₁ near −3.5 and a small ε₂.", "From 4.78 eV to 5.04 eV, ε₁ is negative for one polarisation and positive for another. But to count as hyperbolic it has to be larger in size than ε₂ in both, and no such range is 0.05 eV wide. Within that stretch it comes nearest at 4.91 eV, where ε is −1.5 + 16i across c and 1.5 + 16i along c."]}, "run_times": {"this_property": ["r²SCAN single point with independent-particle optics (10 atoms, 392 k-points, 171 bands, k·p interpolation between the k-points): 2.5 min on 4 vCPUs (AMD EPYC)."]}}